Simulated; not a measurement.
{"formula": "MgZnS2", "space_group": "Pmc2_1", "property": "band gap under pressure", "method": {"name": "r²SCAN, from cells of slightly less and more volume with the shape and atoms relaxed, at 0 K", "program": "dft", "known_error": "In our tests of r²SCAN on nine mostly stiff crystals without moments, the gap's dE/d ln V was on average 1.0 eV from the measured one and its dE/dP 7 meV per GPa, though a soft crystal's error per GPa can be many times that."}, "notes": ["The remaining notes are on the crystal's structure and ground state.", "The gap in r²SCAN is typically 20 to 30% too narrow, by our tests."], "values": {"gap_slope_with_pressure_meV_per_GPa": 62.1, "gap_slope_with_log_volume_eV": -4.23, "least_direct_gap_slope_with_log_volume_eV": -4.23, "hydrostatic_bulk_modulus_GPa": 68.1}, "structure": {"cell": {"a": 3.906, "b": 6.795, "c": 6.368}, "sites": [["Mg", "2a", 0, 0.1708, 0], ["Zn", "2b", 0.5, 0.336, 0.5], ["S", "2a", 0, 0.1737, 0.3853], ["S", "2b", 0.5, 0.3434, 0.8679]], "relaxed_in": "r²SCAN", "starting_structure": "a calculated one from the Alexandria database"}, "ground_state": {"method": "r²SCAN", "program": "dft", "energy_above_hull_meV_per_atom": 26, "band_gap_eV": 3.31, "magnetic_order": "none"}, "notes_on_the_results": {"notes": ["With 2% less and more volume (steps of 0.02 in ln V), and the shape and atoms relaxed, the pressure changes by +1.42 and −1.30 GPa, which is a bulk modulus of 68.1 GPa. Each 1% of volume changes a by 0.35%, b by 0.33% and c by 0.32%.", "The r²SCAN gap changes by +84 meV when squeezed and by −85 meV when stretched, so dE/d ln V is −4.23 eV and dE/dP is 62.1 meV per GPa.", "The gap stays direct, so the least direct gap has nearly the same slope."]}, "run_times": {"this_property": ["r²SCAN relaxation in a fixed cell, 6 runs (8 atoms, 224 k-points): from 8 s (2 steps) to 14 s (4 steps) on 16 vCPUs (AMD EPYC), summing to 64 s.", "r²SCAN single point with band energies, 3 runs (8 atoms, 54 k-points): from 10 s (bands at 57 k-points) to 11 s (bands at 58 k-points) on 4 vCPUs (AMD EPYC), summing to 32 s.", "Together these used 19 vCPU-minutes."]}}